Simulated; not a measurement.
{"formula": "TlBe2PuF8", "space_group": "P-1", "property": "orbital make-up of the electronic states", "method": {"name": "r²SCAN+U (U = 1 eV on Pu), with Löwdin's projections of the states", "program": "dft", "known_error": "We haven't tested it with a U on an f shell, and without a U another choice of orbitals often changes a share by 10 to 60% of itself, and typically moves a centre by 0.1 eV, or by 0.3 for an early metal's d and 0.7 for a metal's p."}, "notes": ["The DFT code projects the states on free atoms' orbitals, made orthogonal by Löwdin's method, and our own script averages over energy, so counts and shares are approximate.", "A shell's centre is the mean energy of the middle 80% of its filled states, over all its element's atoms, and its marks are the means around their 10% and 90% points. Its count includes its share of the bonds, so a formally empty shell has one too.", "What a shell has below the lowest energy that is counted, as in the 2s bands of N, O and F, is left out, so its count can be short.", "Energies are from the valence-band top, and states are counted down to −12 eV, or −17 for Tl 6s. A shell may have gaps between its marks, so its centre is a mean and needn't be a level. Weight in a distant band can pull a mark far out, and the centre too.", "The U lowers the filled states of the shell that it acts on and raises the empty ones, so these figures depend on its size.", "In reality the 5f states of Pu are much changed by spin–orbit coupling and by correlation, which are left out, so their figures are only a rough guide.", "The shares of the highest filled and the lowest empty state are means over any states that are degenerate with them. Those within 0.3 eV can differ, since a flatter band nearby can outweigh that state.", "The rest of the states lies in shells that aren't named, such as most elements' outer s, or in no orbital, as between the atoms. Most metals' empty p shells aren't projected on, so their neighbours' counts and shares take in part of that weight.", "The d shell of Pu is wide enough to take in part of the neighbours' states, so its weight in the filled states can be too high.", "These states are calculated without spin–orbit coupling, which would split Tl 6p.", "The remaining notes are on the crystal's structure and ground state.", "With spin–orbit coupling a gap in r²SCAN+U is usually too narrow, so it needn't be nearer the real one than the gap without.", "r²SCAN+U can choose the wrong magnetic order, or give one to a crystal that really has none."], "caution": "The crystal's structure or ground state is in some doubt; see the notes after the results.", "structure": {"cell": {"a": 4.397, "b": 4.908, "c": 9.216, "alpha": 96.07, "beta": 96.26, "gamma": 115.54}, "sites": [["Tl", "1a", 0, 0, 0], ["Be", "2i", 0.4783, 0.8124, 0.2718], ["Pu", "1g", 0, 0.5, 0.5], ["F", "2i", 0.2044, 0.8685, 0.7082], ["F", "2i", 0.2128, 0.8764, 0.3532], ["F", "2i", 0.3567, 0.67, 0.113], ["F", "2i", 0.4607, 0.4058, 0.6242]], "relaxed_in": "r²SCAN+U (U = 1 eV on Pu)", "starting_structure": "a calculated one from the Alexandria database"}, "values": {"filled_shells": {"Tl 6s": {"electrons_per_atom": 1.8, "centre_eV": -3.34, "lower_mark_eV": -5.7, "upper_mark_eV": -2.1}, "Tl 6p": {"electrons_per_atom": 0.3, "centre_eV": -4.65, "lower_mark_eV": -6.1, "upper_mark_eV": -3.5}, "Pu 6d": {"electrons_per_atom": 0.9, "centre_eV": -6.24, "lower_mark_eV": -7.4, "upper_mark_eV": -4.7}, "Pu 5f": {"electrons_per_atom": 5.2, "centre_eV": -0.61, "lower_mark_eV": -2.5, "upper_mark_eV": -0.1}, "F 2p": {"electrons_per_atom": 5.6, "centre_eV": -5.21, "lower_mark_eV": -7.0, "upper_mark_eV": -3.8}}, "shares_within_0.3_eV_of_the_valence_band_top_percent": {"Pu 5f": 97, "F 2p": 2, "the rest": 1}, "shares_within_0.3_eV_of_the_conduction_band_bottom_percent": {"Pu 5f": 94, "F 2p": 4, "the rest": 2}, "shares_of_the_highest_filled_state_percent": {"Pu 5f": 97, "F 2p": 2}, "shares_of_the_lowest_empty_state_percent": {"Pu 5f": 94, "F 2p": 3, "the rest": 2}, "other_spins_edge_below_the_valence_band_top_eV": 2.03, "other_spins_edge_above_the_conduction_band_bottom_eV": 1.47, "top_and_bottom_have_opposite_spins": false}, "ground_state": {"method": "r²SCAN+U", "program": "dft", "energy_above_hull_meV_per_atom": 67, "magnetic_order": "ferromagnetic", "kind_of_order_is_decided_in_this_method": false}, "notes_on_the_results": {"notes": ["The remaining notes are on the crystal's structure and ground state.", "The crystal's relaxation began in space group R-3 with 12 atoms in the primitive cell, and didn't keep that symmetry.", "The ground state's moments on plutonium are the spins alone, without the orbital moments that spin–orbit coupling brings. The real moments on plutonium, and their order, may be quite different, or they may vanish.", "The magnetic order is undecided, since the lowest states are too close to rank with confidence.", "The gap depends on the order: in r²SCAN+U and on the same k-points, another state, with opposed spins and no net moment, has a gap that is 0.07 eV wider.", "The electrons with a U may settle in several states, and this is the lowest that a search found in this cell. An order of f orbitals can distort a crystal far more here than it really does."]}, "run_times": {"this_property": ["r²SCAN+U single point with density of states (12 atoms, 126 k-points, 1,092-point k-mesh for the density of states, spin-polarised): 1.8 min on 16 vCPUs (Intel Xeon)."]}}